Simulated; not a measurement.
{"formula": "BaCaGeSe4", "space_group": "P2_1/m", "property": "dielectric response", "method": {"name": "r²SCAN perturbation theory for the field, and r²SCAN+rVV10 finite displacements for the vibrations, at 0 K", "program": "dft", "known_error": "In our tests against measurements, in r²SCAN, electronic permittivities of main-group and closed-shell compounds were typically 4% too high (65 crystals)."}, "notes": ["The indices and the reflectance, at normal incidence, hold well below the gap and above the vibrations, and the polarisability is by Clausius and Mossotti's relation. A single permittivity is a mean over directions, and the single index and the reflectance follow from the mean electronic permittivity. The principal indices are listed lowest first, and the birefringence is their spread.", "Tensors have x along a and y in the plane of a and b, and a Born tensor is that of the atom at its site's listed position, with a row for each direction of the field. An element's sites are numbered in the structure's order.", "The listed frequencies are harmonic, at Γ and transverse, with each degenerate set given once, and a negative one is imaginary. Stability away from Γ wasn't calculated.", "The remaining notes are on the crystal's structure and ground state.", "The gap in r²SCAN+rVV10 is typically 20 to 30% too narrow, by our tests."], "caution": "Some of these results are doubtful; see the notes after them.", "structure": {"cell": {"a": 6.888, "b": 7.008, "c": 8.628, "beta": 107.53}, "sites": [["Ba", "2e", 0.2515, 0.25, 0.0622], ["Ca", "2e", 0.2369, 0.25, 0.5585], ["Ge", "2e", 0.7802, 0.25, 0.6819], ["Se", "2e", 0.575, 0.25, 0.4137], ["Se", "2e", 0.5924, 0.25, 0.869], ["Se", "4f", 0.0062, 0.5088, 0.7316]], "relaxed_in": "r²SCAN+rVV10", "starting_structure": "a calculated one from the Alexandria database"}, "values": {"static_permittivity": null, "electronic_permittivity": 5.61, "ionic_permittivity": null, "refractive_index": 2.37, "principal_refractive_indices": [2.339, 2.367, 2.399], "birefringence": 0.06, "reflectance_below_the_gap": 0.165, "electronic_polarisability_Å3_per_formula_unit": 28.7, "static_permittivity_tensor": null, "electronic_permittivity_tensor": [[5.55, 0, -0.06], [0, 5.75, 0], [-0.06, 0, 5.53]], "born_charges_e": [{"site": "Ba", "mean": 2.91, "tensor": [[2.57, 0, 0.21], [0, 2.56, 0], [-0.12, 0, 3.62]]}, {"site": "Ca", "mean": 2.42, "tensor": [[2.83, 0, -0.33], [0, 2.39, 0], [0.01, 0, 2.05]]}, {"site": "Ge", "mean": 2.47, "tensor": [[2.5, 0, -0.08], [0, 2.28, 0], [0.01, 0, 2.63]]}, {"site": "Se1", "mean": -2.03, "tensor": [[-1.87, 0, -0.44], [0, -1.5, 0], [-0.59, 0, -2.71]]}, {"site": "Se2", "mean": -2.13, "tensor": [[-2.64, 0, 0.64], [0, -1.62, 0], [0.78, 0, -2.15]]}, {"site": "Se3", "mean": -1.82, "tensor": [[-1.69, 0.11, 0], [-0.12, -2.06, -0.03], [-0.05, 0.02, -1.72]]}], "infrared_active_frequencies_cm-1": [-51, 55, 70, 71, 82, 97, 103, 113, 123, 125, 128, 152, 173, 196, 225, 280, 286, 309], "permittivity_that_each_adds": null, "other_optical_frequencies_cm-1": [21, 54, 59, 68, 70, 76, 77, 82, 93, 102, 113, 116, 133, 139, 148, 177, 183, 226, 283, 285, 305], "highest_polar_longitudinal_frequency_cm-1": 327}, "ground_state": {"method": "r²SCAN+rVV10", "program": "dft", "energy_above_hull_meV_per_atom": 31, "magnetic_order": "none"}, "notes_on_the_results": {"notes": ["The static permittivity is too unsure to count as a result. A vibration at Γ is imaginary, at 51i cm⁻¹, so in r²SCAN+rVV10 the crystal would distort, unless zero-point motion or heat holds it. The ions' response holds only at a minimum. Moving the atoms along the vibration at 51i cm⁻¹ would lower the space group to P2_1. From the electrons and the real vibrations alone, the static permittivity would be 10.5 along b, and from 10.5 to 11.4 in the plane of a and c, with a mean of 10.8. That leaves out a polar vibration that came out imaginary or at zero, so a real crystal's value may be far higher for a field along that vibration's dipole.", "The lowest optical vibration's kinetic energy is 76% Se and 19% Ca, and the highest one's 58% Ge and 38% Se.", "By site, the lowest vibration's kinetic energy is 65% Se1, 19% Ca and 11% Se3.", "The structure's symmetry forbids piezoelectricity."]}, "run_times": {"this_property": ["r²SCAN+rVV10 finite-difference Γ-point phonons with their ground state (14 atoms, 40 k-points): 4.0 min on 16 vCPUs (Intel Xeon).", "r²SCAN DFPT permittivity and Born charges with their ground state (14 atoms, 40 k-points, 108-point k-mesh for the density and further k-points of its own for the field's response): 2.4 min on 16 vCPUs (Intel Xeon).", "Together these used 1.7 vCPU-hours."]}}